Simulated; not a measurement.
{"material": "amorphous SiO₂/largely crystalline HfO₂ with an oxide layer of Rb", "family": "dipole layers between amorphous silica and largely crystalline hafnia", "design": {"dopant": "Rb", "codopant": null, "share": 50}, "added_cations_1e14_per_cm2": {"Rb": 7.26}, "method": "Learned potentials made this structure. NEP89 quenched the two films, and PET-MAD relaxed them, and then, with every mass set to 25 u, melted the middle of the stack at 5000 K, held it at 3200 K for 4.5 ps, cooled it to 1400 K in 9 ps and then to 100 K, and relaxed it. r²SCAN at 500 eV (PAW, Γ point, dipole correction) then relaxed it for up to 12 steps, towards 0.12 eV/Å. Atoms tagged 0 stayed where the potentials put them, and those tagged 2 moved as one body. The undoped stacks' and crystalline oxides' values were calculated beforehand in the DFT code, with the same PAW files. A threshold shift is the vacuum step of a blank, which is the same stack with a layer of HfO₂, less this stack's.", "check_against_measurements": "This method missed its check: for six elements, differences between mean shifts were 0.32 V off, where 0.25 was allowed and predicting no change gives 0.44. That supports a large change's direction, and not its size. The other quantities are unchecked. No measured shift was compared for Rb.", "limits": "There is no silicon channel, gate metal or fixed charge, and the layer was put at the interface by hand. The potentials have no explicit long-range electrostatics. PET-MAD's energies favour large dipoles more than r²SCAN's do, so it probably exaggerates differences between layers. The slab's free faces can set its gap. The melt's height is fixed by an assumed volume for each oxide, which the added thickness mostly repeats.", "note": "This is one small glass. Its step scatters from glass to glass by 0.6 to 1.2 V, depending on the layer, so only the mean of many is a prediction. A state's shares are as the DFT code divides it among the atoms, and another division would give other shares.", "zero_of_the_shifts": "The blank only adds HfO₂ to HfO₂, which should shift nothing, yet its vacuum step lies 0.26 ± 0.05 V from that of the stack with no layer, for an unknown cause. So the zero of these shifts is unsure by about that much, and those from the blank were mostly more negative than the measured ones.", "threshold_shift_of_all_cells_V": {"mean": -2.166, "standard_error": 0.126, "cells": 112, "mean_from_the_stack_with_no_layer": -1.906}, "r2SCAN": {"vacuum_step_hafnia_less_silica_eV": 1.889, "slab_gap_eV": 2.366, "highest_filled_state_shares": {"O": 0.94, "Si": 0.0, "Hf": 0.04, "Rb": 0.02}, "lowest_empty_state_shares": {"O": 0.69, "Si": 0.24, "Hf": 0.0, "Rb": 0.06}, "threshold_shift_V": -3.511, "largest_force_left_eV_per_angstrom": 0.334, "dopants": {"Rb": {"effective_coordination_number": 4.71, "oxygen_bond_angstrom": 2.853, "share_of_its_oxygens_on_Si": 0.43, "share_of_its_oxygens_on_Hf": 0.57}}, "Si_O_Si_bridges": 47, "oxygens_on_one_Si": 2, "O_O_bonds": 0}, "structure_from_the_learned_potentials": {"cell_angstrom": [10.5, 10.5, 29.0], "elements": "O Si O Si O O O Si Si Si Si O O O O O O O Si O O O O O O O O Si Si O O O Si Si Si Si O O O O O Si O Si Si O O Si O O O Si Si Si O O Si O O O O O O O O O O Si Si O O Si O O O O Hf O Hf O Hf O O O O O O O Hf O O O O Hf O Hf Hf Hf Hf Hf O O O O O O O O Hf Hf O O O O O O O O Hf Hf O O Hf O Hf O O Hf O Hf O Hf O O Hf O Hf O Hf Hf O Hf O O O Rb Rb Rb O Rb Rb O O Rb Rb Rb", "tags": "111000110111011110001100110111010010110011110001111000000001000001000001122112111111121221121221221122221211112111222112122222222112112122121122111111111111", "positions_angstrom": [[8.265, 5.52, 11.941], [3.169, 2.261, 11.781], [6.319, 2.37, 9.756], [8.991, 2.382, 6.176], [5.299, 9.043, 7.075], [9.316, 6.219, 5.09], [2.335, 1.099, 12.506], [8.743, 1.083, 11.511], [4.609, 7.704, 7.658], [2.014, 4.907, 11.166], [6.136, 2.433, 11.386], [3.499, 9.214, 12.195], [9.418, 9.768, 7.437], [9.793, 1.858, 12.33], [7.138, 5.299, 9.579], [2.955, 6.269, 11.221], [4.354, 5.144, 9.383], [3.86, 3.095, 7.963], [1.38, 1.75, 6.535], [6.755, 5.609, 5.082], [2.664, 3.769, 12.14], [4.498, 7.691, 9.304], [10.026, 8.776, 5.089], [5.055, 3.831, 5.823], [6.28, 3.975, 11.809], [8.656, 1.274, 9.859], [8.08, 2.36, 7.53], [4.336, 6.442, 10.352], [9.698, 5.978, 11.294], [9.75, 7.48, 11.867], [10.437, 7.407, 7.287], [7.178, 1.382, 12.026], [5.292, 5.45, 5.756], [2.692, 6.386, 6.107], [2.654, 0.916, 9.214], [8.342, 5.941, 8.716], [5.662, 6.46, 11.338], [9.651, 5.756, 9.689], [0.071, 2.704, 6.448], [8.96, 0.892, 5.471], [1.931, 4.427, 9.618], [2.267, 10.086, 11.793], [0.549, 5.239, 11.814], [10.053, 8.964, 11.294], [9.948, 10.167, 5.939], [8.339, 5.241, 7.275], [8.464, 3.611, 5.257], [7.466, 1.609, 8.826], [1.99, 10.335, 10.187], [8.776, 9.903, 11.621], [4.741, 2.014, 12.098], [4.161, 2.634, 6.441], [5.199, 0.071, 7.59], [8.218, 5.172, 5.656], [0.951, 0.298, 5.936], [2.693, 2.35, 5.769], [10.4, 7.28, 5.657], [2.547, 5.174, 7.2], [3.906, 0.121, 8.568], [10.285, 8.76, 9.7], [8.208, 7.57, 8.556], [5.4, 6.366, 7.123], [3.919, 6.022, 5.073], [6.625, 0.3, 8.297], [1.715, 1.569, 8.098], [3.112, 2.119, 10.185], [4.995, 1.237, 6.464], [9.597, 8.398, 8.287], [3.162, 4.442, 8.528], [3.12, 7.67, 7.001], [1.366, 6.71, 5.255], [6.843, 5.316, 11.165], [5.426, 7.982, 18.294], [1.799, 9.691, 23.923], [1.8, 6.193, 23.927], [0.176, 6.198, 20.336], [4.275, 4.537, 19.779], [1.797, 2.691, 23.924], [6.716, 9.64, 18.39], [2.854, 6.196, 20.281], [4.126, 0.791, 19.794], [5.02, 2.656, 20.29], [1.463, 2.861, 16.273], [5.408, 6.154, 20.315], [8.109, 9.675, 20.068], [4.204, 4.444, 21.914], [5.414, 9.68, 20.241], [9.454, 4.449, 21.913], [2.95, 7.942, 23.499], [7.267, 2.983, 16.38], [8.25, 8.458, 17.866], [9.457, 7.941, 21.914], [5.288, 0.962, 18.204], [2.946, 0.942, 23.496], [6.725, 0.944, 22.11], [1.509, 6.104, 18.813], [0.364, 9.691, 22.394], [5.615, 6.193, 22.398], [4.17, 8.424, 16.713], [9.244, 8.009, 19.588], [9.451, 0.948, 21.911], [1.479, 4.444, 22.109], [9.49, 9.695, 23.862], [9.488, 2.696, 23.864], [8.274, 6.211, 19.518], [9.492, 6.193, 23.869], [5.812, 9.583, 16.366], [0.031, 4.626, 18.215], [1.398, 9.858, 18.41], [9.278, 4.555, 19.834], [6.729, 4.445, 22.108], [2.577, 4.222, 18.66], [0.076, 2.675, 20.207], [2.961, 9.452, 19.607], [4.2, 0.943, 21.914], [7.051, 6.193, 23.927], [4.241, 9.694, 23.871], [5.398, 4.24, 18.175], [6.618, 2.591, 18.105], [8.196, 0.944, 23.495], [4.284, 7.267, 15.208], [4.241, 6.191, 23.867], [8.2, 7.942, 23.498], [1.484, 7.943, 22.108], [2.947, 4.441, 23.498], [7.048, 2.695, 23.925], [6.731, 7.942, 22.11], [5.611, 2.694, 22.397], [7.05, 9.692, 23.924], [9.227, 0.936, 19.723], [0.15, 9.824, 20.181], [5.612, 9.692, 22.399], [7.85, 0.847, 18.2], [0.5, 7.937, 18.36], [0.361, 2.694, 22.395], [2.463, 9.552, 16.68], [8.198, 4.444, 23.497], [1.475, 0.942, 22.107], [1.164, 2.775, 18.144], [0.363, 6.194, 22.398], [2.491, 1.317, 18.756], [4.145, 7.743, 19.819], [4.206, 7.949, 21.917], [4.238, 2.693, 23.866], [0.019, 0.91, 18.078], [6.239, 8.451, 13.945], [5.818, 9.585, 10.813], [1.868, 7.724, 14.139], [0.81, 9.434, 12.184], [3.726, 4.738, 16.048], [7.139, 6.069, 17.046], [3.104, 7.067, 17.94], [8.051, 2.99, 19.525], [8.75, 0.643, 15.776], [10.055, 3.517, 14.456], [3.764, 1.288, 15.746]]}, "structure_after_r2SCAN": {"cell_angstrom": [10.5, 10.5, 29.0], "elements": "O Si O Si O O O Si Si Si Si O O O O O O O Si O O O O O O O O Si Si O O O Si Si Si Si O O O O O Si O Si Si O O Si O O O Si Si Si O O Si O O O O O O O O O O Si Si O O Si O O O O Hf O Hf O Hf O O O O O O O Hf O O O O Hf O Hf Hf Hf Hf Hf O O O O O O O O Hf Hf O O O O O O O O Hf Hf O O Hf O Hf O O Hf O Hf O Hf O O Hf O Hf O Hf Hf O Hf O O O Rb Rb Rb O Rb Rb O O Rb Rb Rb", "tags": "111000110111011110001100110111010010110011110001111000000001000001000001122112111111121221121221221122221211112111222112122222222112112122121122111111111111", "positions_angstrom": [[8.321, 5.494, 11.912], [3.297, 2.157, 11.807], [6.422, 2.382, 9.771], [8.991, 2.382, 6.176], [5.299, 9.043, 7.075], [9.316, 6.219, 5.09], [2.502, 0.942, 12.488], [8.95, 1.12, 11.432], [4.609, 7.704, 7.658], [2.06, 4.812, 11.163], [6.273, 2.422, 11.397], [3.624, 9.06, 11.892], [9.418, 9.768, 7.437], [10.1, 1.934, 12.043], [7.157, 5.304, 9.597], [2.976, 6.19, 11.217], [4.349, 5.171, 9.344], [3.86, 3.095, 7.963], [1.38, 1.75, 6.535], [6.755, 5.609, 5.082], [2.743, 3.676, 12.125], [4.507, 7.705, 9.295], [10.026, 8.776, 5.089], [5.055, 3.831, 5.823], [6.298, 3.973, 11.823], [8.719, 1.167, 9.787], [8.08, 2.36, 7.53], [4.342, 6.458, 10.341], [9.75, 5.915, 11.236], [9.802, 7.44, 11.746], [10.437, 7.407, 7.287], [7.417, 1.473, 12.012], [5.292, 5.45, 5.756], [2.692, 6.386, 6.107], [2.664, 0.913, 9.218], [8.342, 5.941, 8.716], [5.664, 6.442, 11.303], [9.685, 5.717, 9.628], [0.071, 2.704, 6.448], [8.96, 0.892, 5.471], [1.944, 4.356, 9.61], [2.377, 9.976, 11.704], [0.586, 5.162, 11.778], [10.205, 8.934, 11.266], [9.948, 10.167, 5.939], [8.339, 5.241, 7.275], [8.464, 3.611, 5.257], [7.501, 1.571, 8.825], [1.926, 10.352, 10.158], [9.017, 9.952, 11.662], [4.89, 1.934, 12.101], [4.161, 2.634, 6.441], [5.199, 0.071, 7.59], [8.218, 5.172, 5.656], [0.951, 0.298, 5.936], [2.693, 2.35, 5.769], [10.4, 7.28, 5.657], [2.547, 5.174, 7.2], [3.906, 0.121, 8.568], [10.346, 8.756, 9.658], [8.208, 7.57, 8.556], [5.4, 6.366, 7.123], [3.919, 6.022, 5.073], [6.625, 0.3, 8.297], [1.715, 1.569, 8.098], [3.206, 2.066, 10.204], [4.995, 1.237, 6.464], [9.597, 8.398, 8.287], [3.162, 4.442, 8.528], [3.12, 7.67, 7.001], [1.366, 6.71, 5.255], [6.861, 5.328, 11.196], [6.967, 7.44, 17.522], [3.368, 9.141, 23.194], [3.368, 5.644, 23.198], [1.755, 5.658, 19.584], [5.803, 3.98, 19.063], [3.366, 2.141, 23.194], [8.258, 9.115, 17.695], [4.421, 5.687, 19.498], [5.678, 0.247, 19.09], [6.605, 2.111, 19.56], [2.954, 2.349, 15.536], [6.965, 5.589, 19.546], [9.683, 9.106, 19.319], [5.773, 3.894, 21.184], [6.979, 9.121, 19.505], [11.022, 3.899, 21.183], [4.518, 7.392, 22.77], [8.903, 2.527, 15.778], [9.763, 7.881, 17.082], [11.026, 7.391, 21.185], [6.855, 0.426, 17.534], [4.515, 0.392, 22.767], [8.293, 0.394, 21.381], [3.068, 5.57, 18.051], [1.932, 9.142, 21.665], [7.183, 5.643, 21.669], [5.718, 7.948, 15.952], [10.811, 7.456, 18.853], [11.019, 0.398, 21.182], [3.048, 3.894, 21.38], [11.059, 9.146, 23.133], [11.057, 2.146, 23.134], [9.838, 5.674, 18.853], [11.06, 5.643, 23.14], [7.335, 9.162, 15.721], [1.558, 4.096, 17.45], [2.962, 9.336, 17.707], [10.863, 4.014, 19.126], [8.297, 3.895, 21.378], [4.098, 3.686, 17.945], [1.64, 2.139, 19.453], [4.539, 8.9, 18.85], [5.769, 0.393, 21.184], [8.62, 5.643, 23.197], [5.81, 9.144, 23.142], [6.841, 3.608, 17.416], [8.178, 2.039, 17.463], [9.764, 0.394, 22.766], [5.942, 6.888, 14.396], [5.81, 5.641, 23.138], [9.769, 7.392, 22.768], [3.052, 7.393, 21.378], [4.515, 3.891, 22.768], [8.616, 2.145, 23.195], [8.3, 7.392, 21.38], [7.179, 2.144, 21.668], [8.618, 9.142, 23.195], [10.8, 0.391, 19.012], [1.718, 9.278, 19.446], [7.18, 9.142, 21.669], [9.414, 0.31, 17.491], [2.036, 7.415, 17.591], [1.93, 2.144, 21.665], [3.999, 9.072, 15.944], [9.767, 3.894, 22.768], [3.044, 0.393, 21.378], [2.71, 2.243, 17.419], [1.932, 5.644, 21.668], [4.053, 0.786, 18.036], [5.726, 7.203, 19.09], [5.774, 7.399, 21.187], [5.806, 2.143, 23.137], [1.578, 0.37, 17.358], [8.729, 7.657, 14.349], [6.191, 9.28, 11.433], [2.994, 7.352, 14.018], [0.98, 9.257, 12.201], [5.233, 4.304, 15.259], [8.55, 5.385, 16.618], [4.618, 6.524, 17.085], [9.6, 2.464, 18.852], [10.452, 0.249, 15.066], [11.058, 3.355, 14.349], [5.362, 0.866, 15.182]]}, "run_times": ["melt and quench of 2 cells with the learned potential PET-MAD, 64 runs (156 atoms): 2,021 to 5,232 s each on 4 vCPUs (AMD EPYC, Intel Xeon).", "r²SCAN relaxation, 121 runs (156 atoms): 140 to 1,164 s each on 16 vCPUs (AMD EPYC, Intel Xeon).", "HSE06 single point, 4 runs (156 atoms): 389 to 1,005 s each on 16 vCPUs (AMD EPYC, Intel Xeon)."]}